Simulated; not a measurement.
{"formula": "Sr2FeTaO6", "space_group": "Fm-3m", "property": "relaxed structure and formation energy", "method": {"name": "r²SCAN+U (U = 2.5 eV on Fe)", "program": "our DFT code", "known_error": "On oxides and halides with a U in our tests, it missed measured formation enthalpies by 0.03 eV per atom and volumes by 1% on average. Its competing phases and elements may have used any of our builds. Put on one zero, their energies agreed within 0.13 meV per atom in nine of ten, but about one magnetic run in fifty ended in another state."}, "notes": ["A learned potential took the relaxation's first steps, and DFT finished it. No distortion of lower symmetry was looked for, except any that an order of spins or orbitals brings, so the crystal may be unstable against one.", "The values with spin–orbit coupling rest on a further run, with no atom moved and the spins started along c. All the others leave it out.", "The hull is built from a list of measured and predicted phases of these elements, in the same method. Most of those were relaxed by a learned potential and then loosely by DFT, which in a few left the potential's cell as it was.", "The energies of the metals with a U, and of O₂, F₂ and Cl₂, each have a shift that is fitted to measured formation enthalpies.", "The formation energy is relative to fcc Sr (ferromagnetic in r²SCAN, unlike the real metal; the moments lower that metal by about 8 meV per Sr atom), Fe's fitted energy, bcc Ta and O₂'s fitted energy.", "The relaxed crystal is itself among the listed phases, one from the Materials Project.", "Its gap is called direct or indirect in the zone of the magnetic cell, which is twice as large as the crystal's primitive cell and folds its bands.", "In our tests on oxides, the gap in r²SCAN with a U missed measured ones by 0.5 eV on average, and was about as often too wide as too narrow.", "r²SCAN+U can choose the wrong magnetic order, or give one to a crystal that really has none."], "structure": {"cell": {"a": 7.959}, "sites": [["Sr", "8c", 0.25, 0.25, 0.25], ["Fe", "4a", 0, 0, 0], ["Ta", "4b", 0.5, 0.5, 0.5], ["O", "24e", 0.252, 0, 0]], "relaxed_in": "r²SCAN+U (U = 2.5 eV on Fe)", "before_relaxation": {"source": "a calculated one from the Materials Project", "space_group": "Fm-3m", "cell": {"a": 8.03}, "sites": [["Sr", "8c", 0.25, 0.25, 0.25], ["Fe", "4a", 0, 0, 0], ["Ta", "4b", 0.5, 0.5, 0.5], ["O", "24e", 0.2518, 0, 0]]}}, "values": {"formation_energy_eV_per_atom": -3.015, "energy_above_hull_meV_per_atom": 7, "band_gap_eV": 2.7, "gap_is_direct": false, "least_direct_gap_eV": 2.73, "density_g_per_cm3": 6.69, "volume_Å3_per_atom": 12.6, "magnetic_order": "antiferromagnetic", "kind_of_order_is_decided_in_this_method": true, "net_moment_μB_per_formula_unit": 0.0, "formation_energy_with_spin_orbit_eV_per_atom": -3.014, "band_gap_with_spin_orbit_eV": 2.64, "dimensions_of_bonding": 3, "is_polar": false, "nearest_neighbours_Å": {"Ta–O": 1.97, "Fe–O": 2.01, "Sr–O": 2.81}, "neighbours": {"Sr": "12 O at 2.81 Å [SrO₁₂ cuboctahedron]", "Fe": "6 O at 2.01 Å [FeO₆ octahedron]", "Ta": "6 O at 1.97 Å [TaO₆ octahedron]", "O": "1 Ta at 1.97 Å, 1 Fe at 2.01 Å (Ta–O–Fe 180°) and 4 Sr at 2.81 Å"}, "shortest_distances_of_other_pairs_Å": {"Sr–Fe": 3.45, "Sr–Ta": 3.45, "Sr–Sr": 3.98, "Fe–Ta": 3.98}, "lowest_mixture_of_other_formulas": [{"formula": "Sr5Ta4O15", "space_group": "P-3c1", "share_of_atoms": 0.6, "formation_energy_eV_per_atom": -3.421, "structure_is_from": "the Materials Project"}, {"formula": "Sr2Fe2O5", "space_group": "Ima2", "share_of_atoms": 0.338, "formation_energy_eV_per_atom": -2.415}, {"formula": "Fe2O3", "space_group": "R-3c", "share_of_atoms": 0.062, "formation_energy_eV_per_atom": -1.703, "structure_is_from": "the Materials Project"}], "energy_above_that_mixture_meV_per_atom": -41}, "measured": ["Measured on Sr2FeTaO6 (alloy, Pnma): band gap 2.08 eV (nanostructure, diffuse reflectance).", "Measured on Sr2TaFeO6 (P21/c): volume 12.57 Å³/atom (diffraction)."], "repeats": [{"of": "relaxation and ground state", "report": ["VASP relaxed Sr₂FeTaO₆ again in r²SCAN+U, from our DFT code's structure but with its own starting spins, with VASP's own PAW files. Our DFT code's values are in brackets.", "It has space group Fm-3m, with a = 7.957 Å (7.959 Å), and no atom shifted by more than 0.002 Å within the cell.", "Formation energy: −3.019 eV per atom (−3.015).", "Volume: 12.59 Å³ per atom (12.60).", "Gap: 2.78 eV (2.70).", "Net moment: 0.00 μB per formula unit (0.00).", "Largest site moment: 4.05 μB (4.02).", "VASP's U acts within its atomic spheres, on other orbitals than our DFT code's, so the codes differ more than they would without a U. VASP's fitted energies for Fe and O were matched to our DFT code's results, so the formation energies agree partly by construction.", "Magnetism: antiferromagnetic, with no net moment. Spins are opposed in half of the Fe–Fe pairs at 5.63 Å and in all at 7.96 Å. The spins form alternating (111) layers, 4.6 Å apart. The moments within atomic spheres, whose radii are about 0.4 of each atom's shortest bond and so grow with it, are Fe ±4.05, O ±0.08 μB.", "This is the lowest state found from four collinear starts. On the structure relaxed from parallel spins, rougher runs with fewer k-points give the states these energies in meV per Fe, by the share of Fe–Fe pairs that are opposed: this order (half at 5.63 Å), −22; 2/3 at 5.63 Å, −4.8; parallel, 0; no moments, +2806. With the full k-points, and relaxed only where that promised a gain, this state lies 23 meV per Fe below parallel spins. Relaxing this order promised next to no gain, so its structure is the one to which the parallel start relaxed. In the list, the state at +2806 is a metal."], "run_times": {"this_calculation": ["The learned potential PET-OMat, finite-difference Hessian to precondition DFT's relaxation (10 atoms): 10 s on 4 vCPUs (AMD EPYC)."]}}], "notes_on_the_results": {"notes": ["Through its 12 O, Sr shares faces with 6 Sr, 4 Fe and 4 Ta, and corners with 12 Sr. Through its 6 O, Fe shares faces with 8 Sr, and corners with 6 Ta. Through its 6 O, Ta shares faces with 8 Sr, and corners with 6 Fe.", "The crystal lies 7 meV per atom above another structure of this formula, one from the Materials Project in space group P2_1/c. That structure has a formation energy of −3.023 eV per atom and 12.5 Å³ per atom, and is listed with 20 atoms in its primitive cell. On its own mesh of k-points, that structure's gap is 2.7 eV in r²SCAN+U (a full calculation may find another magnetic order, and a gap that differs by about 1 eV). The Materials Project or the COD lists a sample in that space group.", "Occupations of the d shells' natural orbitals, out of 1 for each spin, with U = 2.5 eV on Fe: Fe, majority 1.00 × 3, 0.99 × 2 and minority 0.24 × 2, 0.10 × 3."]}, "run_times": {"relaxation_and_ground_state": ["The learned potential PET-OMat, first guess at the structure, which DFT may not use (10 atoms): 8 s on 4 vCPUs (AMD EPYC).", "Our DFT code, r²SCAN+U single point, 5 runs (spin-polarised): from 6 s (10 atoms, 4×4×4 k-mesh, light settings) to 14 s (20 atoms, 32 k-points, light settings) on 4 vCPUs (AMD EPYC), summing to 52 s.", "Our DFT code, r²SCAN+U single point (20 atoms, 196 k-points, spin-polarised): 13 s on 16 vCPUs (AMD EPYC).", "Our DFT code, r²SCAN+U relaxation (10 atoms, 4×4×4 k-mesh, spin-polarised, 6 steps): 13 s on 4 vCPUs (AMD EPYC).", "Our DFT code, r²SCAN+U single point, 2 runs (10 atoms, 4×4×4 k-mesh): 4 s (light settings) and 18 s (spin-polarised) on 4 vCPUs (AMD EPYC).", "Our DFT code, r²SCAN+U single point with band energies, 2 runs (20 atoms, 196 k-points, spin-polarised): 11 s (bands at 8 k-points) and 16 s (bands at 46 k-points) on 16 vCPUs (AMD EPYC).", "Our DFT code, r²SCAN+U single point with band energies (20 atoms, 36 k-points, bands at 8 k-points, spin-polarised): 16 s on 4 vCPUs (AMD EPYC).", "Our DFT code, r²SCAN+U+SOC single point with band energies (20 atoms, 36 k-points, bands at 8 k-points): 18 s on 16 vCPUs (AMD EPYC).", "Together these used 23 vCPU-minutes."]}}